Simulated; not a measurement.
{"formula": "TlAg2HfCl8", "space_group": "P-1", "property": "magnetic ground state among collinear orders", "method": {"name": "r²SCAN+rVV10", "program": "dft", "known_error": "On oxides and halides that come out as metals without a U in our tests, it told rightly whether a magnet has a net moment or is an antiferromagnet in 25 of 44, and gave moments to 32 of 38 that have no magnetic order. Its competing phases and elements may have used any of our builds. Put on one zero, their energies agreed within 0.13 meV per atom in nine of ten, but about one magnetic run in fifty ended in another state."}, "notes": ["The values leave out spin–orbit coupling."], "caution": "Some of these results are doubtful; see the notes after them.", "values": {"magnetic_order": "none", "kind_of_order_is_decided_in_this_method": true, "net_moment_μB_per_formula_unit": 0.0}, "structure": {"cell": {"a": 5.961, "b": 6.301, "c": 8.288, "alpha": 92.04, "beta": 91.7, "gamma": 92.16}, "sites": [["Tl", "1a", 0, 0, 0], ["Ag", "2i", 0.4622, 0.4805, 0.7529], ["Hf", "1b", 0, 0, 0.5], ["Cl", "2i", 0.2179, 0.8275, 0.2898], ["Cl", "2i", 0.2445, 0.8579, 0.7102], ["Cl", "2i", 0.2493, 0.3202, 0.4921], ["Cl", "2i", 0.2924, 0.3327, 0.0153]], "relaxed_in": "r²SCAN+rVV10", "starting_structure": "a calculated one from the Alexandria database"}, "ground_state": {"method": "r²SCAN+rVV10", "program": "dft", "energy_above_hull_meV_per_atom": 62}, "notes_on_the_results": {"notes": ["The crystal's strongest bonds, judged by their lengths, formed layers before its relaxation, and now form a three-dimensional network.", "No lower state came from starting with parallel or opposed spins. The first, coarse run had moments, which died in the relaxation.", "The ground state's Fermi level lies about 0.5 eV below a gap of about 2.0 eV, with 1 hole between them for every 12 atoms.", "In our runs, under 1% of the halogen-rich crystals that began from a measured structure were metals without moments. So the real crystal may distort, split its valences or take moments, and have a gap, though HSE06 seldom opened one in such a metal's own structure."]}}